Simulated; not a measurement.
{"formula": "RbCaPuBr6", "space_group": "P-31c", "property": "effective masses", "method": {"name": "r²SCAN+rVV10 without spin–orbit coupling or phonons, as the bare bands' conductivity masses, averaged over each edge's carriers at 300 K", "program": "The DFT code and BoltzTraP2 26.3.1"}, "notes": ["A carrier's mass is the harmonic mean over directions.", "The distance to the next band is the least at one k-point, among the states within 0.1 eV of the edge.", "The masses are averaged over magnetic domains.", "A density-of-states mass is that of one band with both spins which would hold as many carriers.", "The moments are held in their order, which a real crystal may have lost at 300 K. Another order, even of nearly the same energy, can halve or double a heavy mass.", "Values are capped at 50 mₑ. A heavier mass is only rough, and the interpolation's noise can make it far too light.", "In reality an actinide's 5f bands are much changed by spin–orbit coupling and by correlation, which are left out, so the figures for any edge that is made of them are only a rough guide.", "The remaining notes are on the crystal's structure and ground state.", "A partly filled 5f shell has several states in r²SCAN, and a calculation can end in one that is up to 0.1 eV per atom above the lowest, with another gap and another ranking of the magnetic orders.", "r²SCAN puts the filled 5f levels of plutonium too high and the empty ones too low, so the real gap may be much wider than r²SCAN's, as it was by 1.5 to 2 eV in our tests of three dioxides.", "With spin–orbit coupling a gap in r²SCAN+rVV10 is usually too narrow, so it needn't be nearer the real one than the gap without.", "r²SCAN+rVV10 can choose the wrong magnetic order, or give one to a crystal that really has none."], "caution": "Some of these results are doubtful; see the notes after them.", "structure": {"cell": {"a": 7.509, "c": 14.048}, "sites": [["Rb", "2b", 0, 0, 0], ["Ca", "2c", "1/3", "2/3", 0.25], ["Pu", "2d", "2/3", "1/3", 0.25], ["Br", "12i", 0.0006, 0.375, 0.6326]], "relaxed_in": "r²SCAN+rVV10", "starting_structure": "a calculated one from the Alexandria database"}, "values": {"electron_mass_mₑ": "over 50", "electron_masses_by_direction_mₑ": {"in the ab plane": 46, "along c": "over 50"}, "electron_density_of_states_mass_mₑ": 13, "effective_density_of_conduction_states_at_300_K_per_cm3": 1.2e+21, "conduction_bottom_at": "M", "distance_to_the_next_conduction_band_of_its_spin_eV": 0.0, "distance_to_the_conduction_bottom_of_the_other_spin_eV": 1.68, "hole_mass_mₑ": "over 50", "hole_masses_by_direction_mₑ": {"in the ab plane": "over 50", "along c": "over 50"}, "hole_density_of_states_mass_mₑ": 22, "effective_density_of_valence_states_at_300_K_per_cm3": 2.6e+21, "valence_top_at": "L", "distance_to_the_next_valence_band_of_its_spin_eV": 0.0, "distance_to_the_valence_top_of_the_other_spin_eV": 1.86}, "ground_state": {"method": "r²SCAN+rVV10", "program": "dft", "energy_above_hull_meV_per_atom": 35, "magnetic_order": "ferromagnetic", "kind_of_order_is_decided_in_this_method": false}, "notes_on_the_results": {"notes": ["Electrons, whose edge lies at M: 45.7 mₑ in the ab plane and 630 along c, with a harmonic mean of 66. Their density-of-states mass, that of one band with both spins which would hold as many carriers as all their valleys do, is 13.0 mₑ. At the edge's own wavevector, the next band of its spin lies 0.01 eV higher. Among the states within 0.1 eV of the edge, that vertical distance falls to zero. The other spin's edge lies about 1.68 eV higher.", "The valence band comes within 0.02 eV of its top at M too.", "Holes, whose edge lies at L: 5000 mₑ in the ab plane and 14000 along c, with a harmonic mean of 6400. Their band comes within 0.02 eV of that edge at M, where the gap counts as direct. Their density-of-states mass, that of one band with both spins which would hold as many carriers as all their valleys do, is 22.3 mₑ. Two bands of one spin meet at the edge, to within 5 meV. The other spin's edge lies about 1.86 eV lower.", "HSE06 puts the valence top at Γ, so the holes' masses may differ from these.", "The gap of these bands, 1.09 eV, is well under HSE06's, 3.50, so their edges may be other states than the real ones, or have other shapes.", "A check of the slopes at some points suggests that the interpolation makes the holes about 10% too heavy.", "The remaining notes are on the crystal's structure and ground state.", "The ground state's moments on plutonium are the spins alone, without the orbital moments that spin–orbit coupling brings. The real moments on plutonium, and their order, may be quite different, or they may vanish.", "The magnetic order is undecided, since the lowest states are too close to rank with confidence.", "A distortion to a lower symmetry strains the crystal by up to 0.3% and shifts atoms by up to 0.03 Å, which is averaged out in the structure that is given."], "on_the_method": {"known_error": "We have no test on magnets or on bands as narrow as its electrons' and holes', whose masses depend strongly on the functional, and whose real carriers often hop as small polarons."}}, "run_times": {"this_property": ["r²SCAN+rVV10 single point with band energies, 5 runs (18 atoms, 60 k-points, spin-polarised): from 1.9 min (bands at 24 k-points) to 9.0 min (bands at 320 k-points) on 16 vCPUs (Intel Xeon), summing to 26 min.", "BoltzTraP2, band interpolation and Boltzmann transport (18 atoms, 10 bands, 51 irreducible k-points): 3 s on 4 vCPUs (AMD EPYC).", "Together these used 7.0 vCPU-hours."]}}